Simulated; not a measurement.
{"property": "core-level binding energies and their shifts (XPS)", "surface": "bare InP(110)", "species": "F2 (fluorine), after a reaction on the surface. It is split into F (bonded to the surface's P) and F (bonded to the surface's In). Within the adsorbate 1 F–F bond opened.", "structure_from": "r²SCAN+rVV10 in our DFT code relaxed it, after a search with a learned potential. That search was for the whole adsorbate and met this product on the way, so other products may lie lower, and the barrier to it wasn't calculated. In that functional it lies at -6.24 eV from the clean slab and the free adsorbate.", "series": ["Core levels of the products of the adsorption of fluorinating gases on bare InP(110), changing the gas"], "slab": "The slab was cut from the bulk crystal, with 5 atomic layers and a bare, relaxed back. The lowest 2 are held. Here its cell has 30 In, 30 P and 2 F in all, on 1.47 nm², which makes 0.68 of the added species per nm².", "definition": "A binding energy is the energy that takes one electron out of that atom's core shell, with the other electrons relaxed and the nuclei held, as in the main line of an X-ray photoelectron spectrum (XPS). It counts from the clean face's vacuum level, with the substrate's own lines held where they are on the clean face, as spectra are aligned in practice. A measured spectrum counts from the sample's Fermi level, and so lies several eV lower, so it's the distances between the lines here, the substrate's included, that compare with one. A shift is this line less the other, so that a positive one is a higher binding energy. Its initial-state part is the change in the depth of the shell's Kohn–Sham level without a hole, and its final-state part is the rest, which is negative where the hole is better screened. Satellites, multiplets and vibrations are left out.", "method": "Plane-wave PAW DFT in VASP 6.6.1, in r²SCAN, HSE06 and PBEsol, all on that one structure, with a cutoff of 450 eV, real-space projectors, Gaussian smearing of 0.05 eV, a shifted 2×2 mesh, and the Coulomb kernel cut off across the vacuum. The PAW files are In_d, P_GW and F. Each energy is the difference of two self-consistent total energies, with and without the hole (ΔSCF). The hole is spherical and has no spin, and the rest of the core is frozen. The runs have no spin. The electron leaves the slab. Our own classical correction turns the thin slab, with a hole in every cell, into a thick solid with one hole. It treats the hole as a charge in a layered dielectric (after Komsa and Pasquarello, Phys. Rev. Lett. 110, 095505, 2013), whose permittivity is the slab's own answer to a field in r²SCAN. With a hole the bands' fillings are held, with few or no empty bands, so VASP's warnings of too few bands and of their order are expected. The energy is minimised until a step gains under 3 meV, or for at most 16 steps (twice, if those still gain over 30), in PBEsol from the ground state's orbitals, and then in each other functional from the last one's. That aims at the state which grows out of the ground state, though where the hole pulls an empty level down, electrons can drift into it. HSE06 took one point of that mesh, plus r²SCAN's change from there to the whole mesh. Charges are Bader's, from critic2, and count the hole's own. They're only a rough guide to a shift, since a hole makes its atom's basin swell, and the border between two atoms of one element moves easily. So a species' gain of Bader electrons overstates what the hole draws from the slab, most of all where its atom is bonded to the surface. A bond here is a distance within about 0.4 Å of the sum of two covalent radii.", "scale": "The calculation gives only differences, so each functional is made to match one measured line of each element, which no shift depends on: F 1s at 694.31 eV in HF gas (as given by Beach, 1985); In 3d5/2 at 443.9 eV from the Fermi level in indium (as given by the X-Ray Data Booklet), with HSE06 made to match r²SCAN on InMe3 gas instead; P 2p3/2 at 137.04 eV in PH3 gas (our estimate from the 136.87 eV of Perry et al., 1974, on a later calibration). ", "known_errors": "Our lab check was on bare and ended faces of Si, Ge, diamond and SiC, small organic molecules on Si and Ge, and bare III–V faces. r²SCAN missed 31 measured shifts between two lines of one element in one sample by 0.12 eV on average, or 25% of their mean size (HSE06 by 0.12 eV and PBEsol by 0.14 eV), and by 0.6 at most, and had the right sign in 24 of the 25 of 0.2 eV or more. It missed 6 distances between lines of unlike elements by 0.17 eV on average, or 0.06% (HSE06 by 0.16 eV and PBEsol by 0.24 eV), and by 0.3 at most. In a change of those from one species or surface to another it missed by 0.23 eV, or 25% of the changes' mean size. That met our own marks. It had no case like this one, with such a species on this sort of substrate, so these values' errors may be larger. The scale of In is set in a metallic crystal, and carries over to other materials less well. On such scales r²SCAN's binding energies of gases were off from measurements by -0.1 to +0.1 eV for Sn, -1.2 to -0.3 eV for Ti, -1.1 to -0.3 eV for Cr, +0.3 to +0.4 eV for Fe and +0.2 to +0.9 eV for Co (at most 0.3%), and no other element was tested. A distance between such a line and another element's has that error too, and shifts between like compounds should be surer. On the molecules by which we chose the PAW files, r²SCAN's shifts differed on average from those of all-electron PySCF, whose whole core relaxes, by 0.03 eV for F (3%; 8 molecules; 0.01 eV in the final-state part alone), 0.04 eV for In (2%; 3 molecules; 0.08 eV in the final-state part alone) and 0.25 eV for P (7%; 6 molecules; 0.10 eV in the final-state part alone). In tests on a few insulators and semiconductors, a line moved by 0.03 eV on average and 0.16 at most with the holes twice as far apart, at the same coverage (21 holes, in PBEsol); by 0.03 eV on average and 0.10 at most with a thicker slab (9 holes, in PBEsol); by 0.01 eV on average and 0.08 at most with a finer k-mesh (15 holes, in PBEsol); by 0.03 eV on average and 0.13 at most with a cutoff of 600 eV and exact projectors (9 holes, in r²SCAN). Between our thin slabs of one compound, the distance of the substrate's own lines from each other varies by up to about 0.4 eV (0.7 in SrTiO₃). No shift of a surface species from a free molecule was checked against measurements, and such a one also has the error of the face's vacuum level. The lines are for this coverage, and include the field of the species in the other cells. In three PBEsol tests outside metals, a quarter of the coverage moved a line by 0.14 to 0.37 eV, or 14 to 27% of the species' change to the vacuum level. A line also depends on its structure: bonds 0.02 Å shorter moved one molecule's Hf 4f by 0.22 eV.", "substrate": {"about": "Its own lines are of a hole on one atom near the clean slab's middle, which is only 4 Å under its outermost atoms, moved by their initial-state shifts to the mean of that element's atoms there.", "binding_energy_eV": {"In 3d5/2": {"r²SCAN": 449.21, "HSE06": 449.18, "PBEsol": 449.12}, "P 2p3/2": {"r²SCAN": 133.32, "HSE06": 133.34, "PBEsol": 133.51}}, "electronic_permittivity_in_the_slab's_middle_in_r²SCAN": 10.1, "change_of_the_vacuum_level_from_the_clean_face's_in_r²SCAN_eV": 0.4}, "lines": [{"line": "F 1s", "atom": "F1", "which_is": "F, bonded to P of the surface", "atoms_like_it_with_itself": 1, "bond_lengths_ang": {"surface P": [1.62]}, "height_over_the_clean_face's_outermost_heavy_atom_ang": 0.9, "binding_energy_eV": {"r²SCAN": 690.81, "HSE06": 690.7, "PBEsol": 690.72}, "shifts": [{"from": "free F2's F bonded to F", "eV": {"r²SCAN": -5.93, "HSE06": -6.03, "PBEsol": -6.12}, "initial-state_part_in_r²SCAN_eV": -2.3, "final-state_part_in_r²SCAN_eV": -3.63}], "in_r²SCAN": {"bader_charge_without_and_with_the_hole_e": [-0.81, -0.05], "species'_gain_of_bader_electrons_with_the_hole": 0.22, "correction_for_the_hole's_images_already_included_eV": 2.05}}, {"line": "F 1s", "atom": "F2", "which_is": "F, bonded to In of the surface", "atoms_like_it_with_itself": 1, "bond_lengths_ang": {"surface In": [1.98]}, "height_over_the_clean_face's_outermost_heavy_atom_ang": 1.2, "binding_energy_eV": {"r²SCAN": 687.4, "HSE06": 687.26, "PBEsol": 687.45}, "shifts": [{"from": "free F2's F bonded to F", "eV": {"r²SCAN": -9.34, "HSE06": -9.47, "PBEsol": -9.39}, "initial-state_part_in_r²SCAN_eV": -5.72, "final-state_part_in_r²SCAN_eV": -3.62}], "in_r²SCAN": {"bader_charge_without_and_with_the_hole_e": [-0.74, 0.0], "species'_gain_of_bader_electrons_with_the_hole": 0.25, "correction_for_the_hole's_images_already_included_eV": 2.15}}, {"line": "In 3d5/2", "atom": "In3", "which_is": "surface In bonded to 3 P, and to F of the species", "atoms_like_it_with_itself": 1, "bond_lengths_ang": {"P": [2.51, 2.55, 2.65], "species F": [1.98]}, "height_over_the_clean_face's_outermost_heavy_atom_ang": -0.3, "binding_energy_eV": {"r²SCAN": 449.01, "HSE06": 449.0, "PBEsol": 448.93}, "shifts": [{"from": "the substrate's own line", "eV": {"r²SCAN": -0.2, "HSE06": -0.18, "PBEsol": -0.19}, "initial-state_part_in_r²SCAN_eV": -0.61, "final-state_part_in_r²SCAN_eV": 0.41}], "in_r²SCAN": {"bader_charge_without_and_with_the_hole_e": [1.2, 1.41], "correction_for_the_hole's_images_already_included_eV": 1.96}}, {"line": "P 2p3/2", "atom": "P4", "which_is": "surface P bonded to 3 In, and to F of the species", "atoms_like_it_with_itself": 1, "bond_lengths_ang": {"In": [2.56, 2.59, 2.65], "species F": [1.62]}, "height_over_the_clean_face's_outermost_heavy_atom_ang": -0.4, "binding_energy_eV": {"r²SCAN": 135.3, "HSE06": 135.35, "PBEsol": 135.32}, "shifts": [{"from": "the substrate's own line", "eV": {"r²SCAN": 1.98, "HSE06": 2.01, "PBEsol": 1.81}, "initial-state_part_in_r²SCAN_eV": 1.54, "final-state_part_in_r²SCAN_eV": 0.44}], "in_r²SCAN": {"bader_charge_without_and_with_the_hole_e": [0.2, 0.14], "correction_for_the_hole's_images_already_included_eV": 1.92}}], "agreement_of_the_functionals": {"shifts_whose_sign_they_agree_on": 4, "shifts_whose_sign_they_disagree_on": 0, "their_mean_span": "0.13 eV, or 3% of the shifts' mean size"}, "clean_face's_top_atoms'_binding_energies_in_r²SCAN_eV": ["P bonded to 3 In, 0.0 Å deep: 133.15", "In bonded to 3 P, 0.7 Å deep: 449.51"], "structure": {"about": "In Å, with z along the outward normal. The atoms with lines are numbered, and the rest of the species and the slab's nearest atoms follow.", "cell_ang": [[12.486, 0.0, 0.0], [0.0, 11.772, 0.0], [0.0, 0.0, 21.0]], "atoms": ["F1 0.00 0.00 0.00", "F2 -2.16 -3.62 0.35", "In3 -2.41 -2.36 -1.15", "P4 -0.11 -1.03 -1.24", "P -4.27 -0.70 -0.84", "P -2.16 -3.85 -3.20", "In 2.20 -2.09 -1.55", "In -0.09 0.57 -3.28"]}, "run_times": ["the ground state of a slab in VASP, in PBEsol and then r²SCAN, with its answer to a field (62 atoms): 589 s on 16 vCPUs (AMD EPYC).", "the ground state of a slab in VASP, in PBEsol and then r²SCAN and then HSE06 (62 atoms): 1,953 s on 16 vCPUs (AMD EPYC).", "a core hole of a slab in VASP, in PBEsol and then r²SCAN, 4 runs (62 atoms): 309 to 569 s each on 16 vCPUs (AMD EPYC, Intel Xeon).", "a core hole of a slab in VASP, in PBEsol and then r²SCAN and then HSE06, 4 runs (62 atoms): 834 to 1,249 s each on 16 vCPUs (AMD EPYC, Intel Xeon)."]}